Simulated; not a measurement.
{"formula": "Zr2TaAl", "space_group": "P4/mmm", "property": "optical response and colour of a metal", "method": {"name": "r²SCAN", "program": "dft", "known_error": "In our tests on 21 metals, its reflectance near 633 nm missed the measured one by 4 percentage points in the median, but by 19 to 28 in copper, TiN and AuAl₂, and in an earlier test by 38 in VN."}, "notes": ["The spectrum is that of independent particles, without local fields or spin–orbit coupling. The free electrons' damping isn't calculated, but taken as 0.1 eV. The transitions between bands are smeared by 0.1 eV, and their lifetimes, which would smooth peaks and dips, are left out.", "A reflectance is a flat surface's at normal incidence, and the colour is that of its mirror reflection in daylight. They and ε are means over polarisations. The film is free-standing and has that mean ε, and the sunlight is AM1.5G. The sphere is far smaller than the wavelength, and a value for a range is a mean over photon energy. The dip is the lowest clear local minimum from 390 to 750 nm, and its place is only rough.", "The lowest plasmon is taken as the first energy at which ε₁ rises through zero with an ε₂ under 2, or under 5 if that zero is sharp. The strongest peak of energy loss can lie far higher. Over 8 eV ε₁ often grazes zero, so the plasmon can be many eV wide, and another zero could have counted. Its energy hasn't been tested against measurement."], "values": {"unscreened_plasma_energy_of_free_electrons_eV": 4.4, "least_unscreened_plasma_energy_over_polarisations_eV": 2.89, "polarisation_of_plasmon_and_onset": "across c", "lowest_plasmon_eV": 17.37, "interband_onset_eV": null, "reflectance_percent": {"450 nm": 58, "550 nm": 50, "633 nm": 50, "650 nm": 51}, "permittivity_at_633_nm": {"ε1": 4.2, "ε2": 19}, "dip_in_reflectance": {"wavelength_nm": 580, "reflectance_percent": 49}, "interband_ε2": {"0.5 eV": 46, "0.75 eV": 32, "1 eV": 27, "1.25 eV": 21, "1.5 eV": 22, "2 eV": 19, "3 eV": 18, "5 eV": 13}, "colour_CIELAB": {"L*": 76, "a*": 1, "b*": -6, "C*": 6}, "sunlight_absorbed_by_an_opaque_piece_percent": 43, "daylight_through_a_10_nm_film_percent": 22, "width_of_hyperbolic_range_eV": 0.0, "absorption_of_a_small_sphere_in_water_um2_per_um3": {"400 to 700 nm": 12, "700 to 1350 nm": 5.7}, "mean_interband_ε2_from_800_to_2500_nm": 28}, "structure": {"cell": {"a": 3.495, "c": 6.532}, "sites": [["Zr", "2g", 0, 0, 0.2484], ["Ta", "1c", 0.5, 0.5, 0], ["Al", "1d", 0.5, 0.5, 0.5]], "relaxed_in": "r²SCAN", "starting_structure": "a guess, made by putting other elements into a known structure and scaling its cell"}, "ground_state": {"method": "r²SCAN", "program": "dft", "energy_above_hull_meV_per_atom": 125, "magnetic_order": "none"}, "notes_on_the_results": {"notes": ["The free electrons' plasma energy is 4.40 eV (5.0 across c and 2.9 along c). The plasmon is given for light polarised across c, where the crystal conducts best. That polarisation's ε₁ first rises through zero at 1.56 eV, but with an ε₂ of 19 that is too damped to count as a plasmon. The lowest zero that is sharp, or has little loss, is the plasmon at 17.37 eV.", "Up to 8 eV, the mean ε₂ of the transitions between bands has local peaks of 26 at 2.6 eV and 14 at 5.1 eV. For light polarised across c, the ε₂ of the transitions between bands is already over 1 at 0.3 eV, the lowest energy that is looked at, so no onset is given. A clear window, in which it stays under 1 just above the plasmon, is looked for only where the plasmon lies under 5 eV.", "At 633 nm, depending on the polarisation, it reflects 49% across c and 52% along c, a contrast of 3 points.", "Between 0.5 and 5 eV, a small sphere of it in water absorbs with its most prominent peak at 4.48 eV, where its cross-section for each volume is 42 μm² per μm³ and ε is −0.13 + 8.7i for the polarisation that absorbs most. The sphere's plasmon needs ε₁ near −3.5 and a small ε₂.", "From 0.91 eV to 1.56 eV, ε₁ is negative for one polarisation and positive for another, and that is the widest of several such stretches. But to count as hyperbolic it has to be larger in size than ε₂ in both, and no such range is 0.05 eV wide. Within that stretch it comes nearest at 1.10 eV, where ε is −13 + 28i across c and 9.7 + 20i along c."]}, "run_times": {"this_property": ["r²SCAN single point with independent-particle optics (4 atoms, 810 k-points, 405-point k-mesh for the optics, 60 bands, k·p interpolation between the k-points): 25 s on 4 vCPUs (AMD EPYC)."]}}